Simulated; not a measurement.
{"material": "GaAs₀.₃₇₅P₀.₁₈₇₅Sb₀.₄₃₇₅/Zn₀.₄₃₇₅Cd₀.₁₈₇₅Mg₀.₃₇₅Se on InP(110)", "family": "junctions between semiconductors of different families", "design": {"substrate": "InP", "face": "110", "first": "GaAs0.375P0.1875Sb0.4375", "second": "Zn0.4375Cd0.1875Mg0.375Se"}, "junction": "GaAs₀.₃₇₅P₀.₁₈₇₅Sb₀.₄₃₇₅/Zn₀.₄₃₇₅Cd₀.₁₈₇₅Mg₀.₃₇₅Se on InP(110)", "substrate": "InP", "face": "110", "method": "VASP. Each layer is strained to the substrate's lattice and relaxed in r²SCAN+rVV10. Its band edges are HSE06's, plus the shift that spin–orbit coupling gives the valence edge in r²SCAN. A superlattice of the two, relaxed in r²SCAN, lines them up. An alloy's conduction edge is the centre of its lowest unfolded valley. Its valence edge comes from the centre of its cell's three top levels, split again by the standard three-band formula, with its parents' calculated splitting under this strain and the cell's own strength of spin–orbit coupling.", "check_against_measurements": {"summary": "Against 14 measured junctions between families, the barrier for holes missed by 0.38 eV on average and by up to 0.75. Ten have germanium or its tin alloy as one side, six of them from one laboratory, and all ten steps came out too large in size. Only two join a III–V to a II–VI, and both came out about 0.2 eV too small. The other two, with silicon and copper chloride, came out 0.6 eV too small, and silicon-rich layers were left out of these rules after that was seen. Ten were measured on (001), where the offset depends on the interface's make-up, and all were calculated on (110). Barriers for electrons missed by 0.34 on average, their changes were no better than predicting none, and the gaps weren't scored.", "properties": {"barrier for holes": {"bar": "missed, with values 0.38 eV off on average against a bar of 0.34, though its error in a change is 0.17 where predicting no change has 0.49", "least_change_taken_as_resolved": "0.65 eV"}}, "failed": {"barrier for electrons": "an error in a change of 0.34 eV, against a bar of 0.17 and 0.33 for predicting no change"}}, "limits": "The atoms are at rest and the interfaces abrupt. Each layer is taken as coherent and uniform, whether or not it could be grown so. This method's gaps are mostly too small, by up to about 0.3 eV in cubic III–V compounds, 0.5 in cubic II–VI ones and 0.9 in ZnO, so it can close a narrow gap that is really open. Real interfaces between families mix and dope each other, which is left out. Against the centre of the top levels in cells of 256 atoms, in r²SCAN without spin–orbit coupling, an alloy's valence edge was mostly within 0.04 eV, but up to 0.12 too low in alloys of very unlike anions, whose highest, partly localised level lay up to 0.18 above it. The small cell also mixes the valleys, so the conduction edge can lie 0.3 eV above the cell's lowest level, and is then uncertain by about 0.1.", "definition": "A barrier is the step in energy that a carrier meets in passing from the first layer into the second, as the mean of the superlattice's two interfaces. For electrons it is the second layer's conduction edge less the first's, and for holes the first layer's valence edge less the second's.", "barriers_eV": {"HSE06": {"electrons": 0.018, "holes": 1.634}, "HSE06 with spin–orbit coupling": {"electrons": 0.018, "holes": 1.656}}, "alignment_as_calculated": "of type I, with both carriers in the first layer, though its smaller barrier is near enough to zero for the method's error to change the type", "first_layer": {"material": "GaAs0.375P0.1875Sb0.4375", "cell": "one special quasirandom structure of 32 atoms", "unstrained_a_by_Vegards_law_A": 5.811, "mean_strain_in_plane_percent": 1.27, "strain_along_growth_axis_percent": -0.57, "mean_tensile_stress_in_plane_GPa": 1.9, "mean_bond_lengths_A": {"Ga–As": 2.487, "Ga–P": 2.419, "Ga–Sb": 2.629}, "band_gap_eV": {"HSE06": 0.848, "HSE06 with spin–orbit coupling": 0.73}, "HSE06_valleys_above_conduction_edge_eV": {"Γ": [0.0], "L": [0.3, 0.3, 0.48, 0.46], "Δ": [0.72, 0.73, 0.69], "X": [0.81, 0.81, 0.7]}, "splitting_of_top_two_valence_bands_from_its_parents_under_this_strain_eV": 0.1, "small_cells_own_highest_level_above_the_valence_edge_eV": 0.025, "structure_before_relaxing": {"cell_A": [[8.323, 0.0, 0.0], [0.0, 11.77, 0.0], [0.0, 0.0, 8.156]], "symbols": ["Ga", "As", "Ga", "Sb", "Ga", "As", "Ga", "P", "Ga", "As", "Ga", "Sb", "Ga", "Sb", "Ga", "P", "Ga", "As", "Ga", "Sb", "Ga", "Sb", "Ga", "P", "Ga", "Sb", "Ga", "As", "Ga", "Sb", "Ga", "As"], "positions_A": [[0.0, 0.0, 1.019], [0.0, 1.471, 3.058], [2.081, 2.942, 3.058], [2.081, 4.414, 1.019], [0.0, 0.0, 5.097], [0.0, 1.471, 7.136], [2.081, 2.942, 7.136], [2.081, 4.414, 5.097], [0.0, 5.885, 1.019], [0.0, 7.356, 3.058], [2.081, 8.828, 3.058], [2.081, 10.299, 1.019], [0.0, 5.885, 5.097], [0.0, 7.356, 7.136], [2.081, 8.828, 7.136], [2.081, 10.299, 5.097], [4.161, 0.0, 1.019], [4.161, 1.471, 3.058], [6.242, 2.942, 3.058], [6.242, 4.414, 1.019], [4.161, 0.0, 5.097], [4.161, 1.471, 7.136], [6.242, 2.942, 7.136], [6.242, 4.414, 5.097], [4.161, 5.885, 1.019], [4.161, 7.356, 3.058], [6.242, 8.828, 3.058], [6.242, 10.299, 1.019], [4.161, 5.885, 5.097], [4.161, 7.356, 7.136], [6.242, 8.828, 7.136], [6.242, 10.299, 5.097]]}, "structure_after_relaxing": {"cell_A": [[8.323, 0.0, 0.0], [0.0, 11.77, 0.0], [0.0, 0.0, 8.171]], "symbols": ["Ga", "As", "Ga", "Sb", "Ga", "As", "Ga", "P", "Ga", "As", "Ga", "Sb", "Ga", "Sb", "Ga", "P", "Ga", "As", "Ga", "Sb", "Ga", "Sb", "Ga", "P", "Ga", "Sb", "Ga", "As", "Ga", "Sb", "Ga", "As"], "positions_A": [[-0.068, 0.131, 1.022], [-0.008, 1.465, 3.125], [2.076, 2.853, 3.19], [2.038, 4.378, 1.043], [0.041, -0.032, 5.092], [-0.008, 1.463, 7.075], [1.971, 2.947, 7.005], [2.05, 4.347, 5.068], [0.005, 6.011, 1.145], [-0.013, 7.376, 3.166], [1.974, 8.842, 3.223], [2.062, 10.344, 1.046], [-0.017, 5.72, 5.026], [-0.008, 7.382, 7.092], [2.079, 8.951, 6.973], [2.045, 10.353, 5.062], [4.258, 0.035, 1.141], [4.169, 1.46, 3.147], [6.246, 2.86, 3.214], [6.277, 4.378, 1.041], [4.108, -0.127, 5.02], [4.167, 1.467, 7.101], [6.349, 2.953, 6.981], [6.273, 4.351, 5.066], [4.15, 5.892, 1.009], [4.166, 7.368, 3.131], [6.341, 8.887, 3.107], [6.285, 10.365, 1.063], [4.177, 5.62, 5.09], [4.171, 7.377, 7.059], [6.246, 8.995, 7.129], [6.267, 10.367, 5.08]]}}, "second_layer": {"material": "Zn0.4375Cd0.1875Mg0.375Se", "cell": "one special quasirandom structure of 32 atoms", "unstrained_a_by_Vegards_law_A": 5.843, "mean_strain_in_plane_percent": 0.72, "strain_along_growth_axis_percent": -0.82, "mean_tensile_stress_in_plane_GPa": 0.7, "mean_bond_lengths_A": {"Cd–Se": 2.642, "Mg–Se": 2.565, "Zn–Se": 2.469}, "band_gap_eV": {"HSE06": 2.5, "HSE06 with spin–orbit coupling": 2.404}, "HSE06_valleys_above_conduction_edge_eV": {"Γ": [0.0], "L": [1.41, 1.42, 1.53, 1.51], "X": [1.43, 1.43, 1.42], "Δ": [1.59, 1.58, 1.56]}, "splitting_of_top_two_valence_bands_from_its_parents_under_this_strain_eV": 0.051, "small_cells_own_highest_level_above_the_valence_edge_eV": 0.015, "structure_before_relaxing": {"cell_A": [[8.323, 0.0, 0.0], [0.0, 11.77, 0.0], [0.0, 0.0, 8.228]], "symbols": ["Zn", "Se", "Cd", "Se", "Zn", "Se", "Cd", "Se", "Mg", "Se", "Cd", "Se", "Zn", "Se", "Mg", "Se", "Mg", "Se", "Zn", "Se", "Zn", "Se", "Zn", "Se", "Mg", "Se", "Zn", "Se", "Mg", "Se", "Mg", "Se"], "positions_A": [[0.0, 0.0, 1.028], [0.0, 1.471, 3.085], [2.081, 2.942, 3.085], [2.081, 4.414, 1.028], [0.0, 0.0, 5.142], [0.0, 1.471, 7.199], [2.081, 2.942, 7.199], [2.081, 4.414, 5.142], [0.0, 5.885, 1.028], [0.0, 7.356, 3.085], [2.081, 8.828, 3.085], [2.081, 10.299, 1.028], [0.0, 5.885, 5.142], [0.0, 7.356, 7.199], [2.081, 8.828, 7.199], [2.081, 10.299, 5.142], [4.161, 0.0, 1.028], [4.161, 1.471, 3.085], [6.242, 2.942, 3.085], [6.242, 4.414, 1.028], [4.161, 0.0, 5.142], [4.161, 1.471, 7.199], [6.242, 2.942, 7.199], [6.242, 4.414, 5.142], [4.161, 5.885, 1.028], [4.161, 7.356, 3.085], [6.242, 8.828, 3.085], [6.242, 10.299, 1.028], [4.161, 5.885, 5.142], [4.161, 7.356, 7.199], [6.242, 8.828, 7.199], [6.242, 10.299, 5.142]]}, "structure_after_relaxing": {"cell_A": [[8.323, 0.0, 0.0], [0.0, 11.77, 0.0], [0.0, 0.0, 8.196]], "symbols": ["Zn", "Se", "Cd", "Se", "Zn", "Se", "Cd", "Se", "Mg", "Se", "Cd", "Se", "Zn", "Se", "Mg", "Se", "Mg", "Se", "Zn", "Se", "Zn", "Se", "Zn", "Se", "Mg", "Se", "Zn", "Se", "Mg", "Se", "Mg", "Se"], "positions_A": [[-0.065, -0.011, 1.039], [-0.11, 1.384, 3.077], [2.058, 2.878, 3.111], [2.083, 4.48, 1.029], [-0.044, -0.003, 5.11], [-0.121, 1.367, 7.171], [2.054, 2.872, 7.135], [2.018, 4.573, 5.118], [-0.056, 5.852, 1.024], [-0.117, 7.333, 3.134], [2.057, 8.86, 3.094], [2.014, 10.439, 0.972], [-0.064, 5.872, 5.121], [-0.025, 7.319, 7.113], [2.035, 8.862, 7.144], [2.094, 10.503, 5.166], [4.216, 0.014, 1.027], [4.28, 1.459, 3.136], [6.273, 2.905, 3.103], [6.246, 4.258, 1.022], [4.238, 0.006, 5.105], [4.286, 1.446, 7.097], [6.273, 2.898, 7.143], [6.308, 4.344, 5.128], [4.219, 5.856, 1.025], [4.284, 7.409, 3.066], [6.272, 8.859, 3.101], [6.301, 10.272, 1.085], [4.218, 5.899, 5.123], [4.148, 7.399, 7.182], [6.247, 8.837, 7.157], [6.254, 10.335, 5.072]]}}, "superlattice_before_relaxing": {"cell_A": [[8.323, 0.0, 0.0], [0.0, 11.77, 0.0], [0.0, 0.0, 32.733]], "symbols": ["Ga", "As", "Ga", "Sb", "Ga", "As", "Ga", "P", "Ga", "As", "Ga", "Sb", "Ga", "Sb", "Ga", "P", "Ga", "As", "Ga", "Sb", "Ga", "Sb", "Ga", "P", "Ga", "Sb", "Ga", "As", "Ga", "Sb", "Ga", "As", "Ga", "As", "Ga", "Sb", "Ga", "As", "Ga", "P", "Ga", "As", "Ga", "Sb", "Ga", "Sb", "Ga", "P", "Ga", "As", "Ga", "Sb", "Ga", "Sb", "Ga", "P", "Ga", "Sb", "Ga", "As", "Ga", "Sb", "Ga", "As", "Zn", "Se", "Cd", "Se", "Zn", "Se", "Cd", "Se", "Mg", "Se", "Cd", "Se", "Zn", "Se", "Mg", "Se", "Mg", "Se", "Zn", "Se", "Zn", "Se", "Zn", "Se", "Mg", "Se", "Zn", "Se", "Mg", "Se", "Mg", "Se", "Zn", "Se", "Cd", "Se", "Zn", "Se", "Cd", "Se", "Mg", "Se", "Cd", "Se", "Zn", "Se", "Mg", "Se", "Mg", "Se", "Zn", "Se", "Zn", "Se", "Zn", "Se", "Mg", "Se", "Zn", "Se", "Mg", "Se", "Mg", "Se"], "positions_A": [[8.255, 0.131, 1.022], [8.315, 1.465, 3.125], [2.076, 2.853, 3.19], [2.038, 4.378, 1.043], [0.041, 11.738, 5.092], [8.315, 1.463, 7.075], [1.971, 2.947, 7.005], [2.05, 4.347, 5.068], [0.005, 6.011, 1.145], [8.31, 7.376, 3.166], [1.974, 8.842, 3.223], [2.062, 10.344, 1.046], [8.305, 5.72, 5.026], [8.315, 7.382, 7.092], [2.079, 8.951, 6.973], [2.045, 10.353, 5.062], [4.258, 0.035, 1.141], [4.169, 1.46, 3.147], [6.246, 2.86, 3.214], [6.277, 4.378, 1.041], [4.108, 11.643, 5.02], [4.167, 1.467, 7.101], [6.349, 2.953, 6.981], [6.273, 4.351, 5.066], [4.15, 5.892, 1.009], [4.166, 7.368, 3.131], [6.341, 8.887, 3.107], [6.285, 10.365, 1.063], [4.177, 5.62, 5.09], [4.171, 7.377, 7.059], [6.246, 8.995, 7.129], [6.267, 10.367, 5.08], [8.255, 0.131, 9.193], [8.315, 1.465, 11.296], [2.076, 2.853, 11.361], [2.038, 4.378, 9.214], [0.041, 11.738, 13.263], [8.315, 1.463, 15.246], [1.971, 2.947, 15.176], [2.05, 4.347, 13.239], [0.005, 6.011, 9.316], [8.31, 7.376, 11.337], [1.974, 8.842, 11.393], [2.062, 10.344, 9.217], [8.305, 5.72, 13.197], [8.315, 7.382, 15.263], [2.079, 8.951, 15.144], [2.045, 10.353, 13.233], [4.258, 0.035, 9.312], [4.169, 1.46, 11.318], [6.246, 2.86, 11.385], [6.277, 4.378, 9.212], [4.108, 11.643, 13.191], [4.167, 1.467, 15.272], [6.349, 2.953, 15.152], [6.273, 4.351, 13.237], [4.15, 5.892, 9.18], [4.166, 7.368, 11.302], [6.341, 8.887, 11.278], [6.285, 10.365, 9.234], [4.177, 5.62, 13.261], [4.171, 7.377, 15.23], [6.246, 8.995, 15.3], [6.267, 10.367, 13.251], [8.258, 11.759, 17.381], [8.213, 1.384, 19.419], [2.058, 2.878, 19.453], [2.083, 4.48, 17.371], [8.279, 11.767, 21.452], [8.202, 1.367, 23.513], [2.054, 2.872, 23.477], [2.018, 4.573, 21.46], [8.267, 5.852, 17.366], [8.205, 7.333, 19.476], [2.057, 8.86, 19.436], [2.014, 10.439, 17.314], [8.259, 5.872, 21.463], [8.298, 7.319, 23.455], [2.035, 8.862, 23.486], [2.094, 10.503, 21.508], [4.216, 0.014, 17.368], [4.28, 1.459, 19.478], [6.273, 2.905, 19.445], [6.246, 4.258, 17.364], [4.238, 0.006, 21.447], [4.286, 1.446, 23.439], [6.273, 2.898, 23.485], [6.308, 4.344, 21.469], [4.219, 5.856, 17.367], [4.284, 7.409, 19.408], [6.272, 8.859, 19.443], [6.301, 10.272, 17.427], [4.218, 5.899, 21.465], [4.148, 7.399, 23.524], [6.247, 8.837, 23.499], [6.254, 10.335, 21.414], [8.258, 11.759, 25.577], [8.213, 1.384, 27.614], [2.058, 2.878, 27.648], [2.083, 4.48, 25.566], [8.279, 11.767, 29.648], [8.202, 1.367, 31.708], [2.054, 2.872, 31.673], [2.018, 4.573, 29.655], [8.267, 5.852, 25.562], [8.205, 7.333, 27.672], [2.057, 8.86, 27.632], [2.014, 10.439, 25.51], [8.259, 5.872, 29.659], [8.298, 7.319, 31.651], [2.035, 8.862, 31.682], [2.094, 10.503, 29.704], [4.216, 0.014, 25.564], [4.28, 1.459, 27.674], [6.273, 2.905, 27.641], [6.246, 4.258, 25.559], [4.238, 0.006, 29.642], [4.286, 1.446, 31.635], [6.273, 2.898, 31.681], [6.308, 4.344, 29.665], [4.219, 5.856, 25.563], [4.284, 7.409, 27.603], [6.272, 8.859, 27.639], [6.301, 10.272, 25.623], [4.218, 5.899, 29.661], [4.148, 7.399, 31.72], [6.247, 8.837, 31.694], [6.254, 10.335, 29.609]]}, "superlattice_after_relaxing": {"cell_A": [[8.323, 0.0, 0.0], [0.0, 11.77, 0.0], [0.0, 0.0, 32.733]], "symbols": ["Ga", "As", "Ga", "Sb", "Ga", "As", "Ga", "P", "Ga", "As", "Ga", "Sb", "Ga", "Sb", "Ga", "P", "Ga", "As", "Ga", "Sb", "Ga", "Sb", "Ga", "P", "Ga", "Sb", "Ga", "As", "Ga", "Sb", "Ga", "As", "Ga", "As", "Ga", "Sb", "Ga", "As", "Ga", "P", "Ga", "As", "Ga", "Sb", "Ga", "Sb", "Ga", "P", "Ga", "As", "Ga", "Sb", "Ga", "Sb", "Ga", "P", "Ga", "Sb", "Ga", "As", "Ga", "Sb", "Ga", "As", "Zn", "Se", "Cd", "Se", "Zn", "Se", "Cd", "Se", "Mg", "Se", "Cd", "Se", "Zn", "Se", "Mg", "Se", "Mg", "Se", "Zn", "Se", "Zn", "Se", "Zn", "Se", "Mg", "Se", "Zn", "Se", "Mg", "Se", "Mg", "Se", "Zn", "Se", "Cd", "Se", "Zn", "Se", "Cd", "Se", "Mg", "Se", "Cd", "Se", "Zn", "Se", "Mg", "Se", "Mg", "Se", "Zn", "Se", "Zn", "Se", "Zn", "Se", "Mg", "Se", "Zn", "Se", "Mg", "Se", "Mg", "Se"], "positions_A": [[8.241, 0.108, 1.176], [8.32, 1.613, 3.143], [2.081, 3.009, 3.239], [2.066, 4.496, 1.09], [0.045, 11.87, 5.108], [8.316, 1.592, 7.091], [1.972, 3.076, 7.039], [2.05, 4.479, 5.113], [-0.017, 6.041, 1.12], [8.309, 7.501, 3.105], [1.978, 8.988, 3.242], [2.07, 10.403, 1.046], [8.31, 5.854, 4.993], [8.315, 7.512, 7.069], [2.081, 9.081, 6.999], [2.047, 10.478, 5.091], [4.262, 0.079, 1.178], [4.168, 1.603, 3.114], [6.244, 3.005, 3.229], [6.262, 4.419, 0.995], [4.109, 11.775, 4.998], [4.166, 1.597, 7.085], [6.35, 3.081, 7.002], [6.276, 4.483, 5.084], [4.182, 5.98, 1.007], [4.169, 7.502, 3.111], [6.338, 9.019, 3.17], [6.27, 10.427, 1.138], [4.177, 5.746, 5.076], [4.173, 7.504, 7.055], [6.246, 9.122, 7.154], [6.27, 10.498, 5.123], [8.253, 0.255, 9.204], [8.311, 1.597, 11.298], [2.079, 2.977, 11.375], [2.041, 4.509, 9.237], [0.039, 11.876, 13.262], [8.327, 1.553, 15.274], [1.985, 3.015, 15.106], [2.045, 4.484, 13.242], [0.004, 6.136, 9.295], [8.306, 7.499, 11.314], [1.974, 8.961, 11.411], [2.064, 10.471, 9.241], [8.315, 5.865, 13.191], [8.336, 7.415, 15.304], [2.061, 9.009, 15.095], [2.043, 10.486, 13.248], [4.259, 0.164, 9.297], [4.173, 1.587, 11.299], [6.242, 2.999, 11.426], [6.276, 4.506, 9.238], [4.103, 11.794, 13.185], [4.14, 1.545, 15.303], [6.322, 2.974, 15.135], [6.273, 4.491, 13.301], [4.152, 6.022, 9.185], [4.168, 7.486, 11.319], [6.338, 9.014, 11.277], [6.283, 10.491, 9.244], [4.164, 5.772, 13.315], [4.137, 7.446, 15.354], [6.25, 8.94, 15.129], [6.262, 10.5, 13.242], [8.283, 11.818, 17.22], [8.214, 1.247, 19.402], [2.047, 2.745, 19.371], [2.059, 4.325, 17.245], [8.283, 11.645, 21.444], [8.206, 1.254, 23.494], [2.054, 2.771, 23.433], [2.015, 4.454, 21.387], [8.276, 5.746, 17.503], [8.199, 7.243, 19.553], [2.043, 8.754, 19.363], [1.981, 10.342, 17.228], [8.251, 5.758, 21.512], [8.305, 7.208, 23.491], [2.046, 8.742, 23.452], [2.093, 10.373, 21.468], [4.2, -0.145, 17.475], [4.272, 1.337, 19.544], [6.278, 2.755, 19.451], [6.258, 4.171, 17.398], [4.232, -0.112, 21.505], [4.277, 1.323, 23.489], [6.268, 2.769, 23.477], [6.303, 4.222, 21.465], [4.202, 5.722, 17.492], [4.28, 7.318, 19.474], [6.275, 8.768, 19.371], [6.347, 10.211, 17.326], [4.218, 5.77, 21.5], [4.161, 7.292, 23.531], [6.26, 8.731, 23.471], [6.251, 10.221, 21.377], [8.253, 11.639, 25.553], [8.215, 1.257, 27.594], [2.052, 2.767, 27.607], [2.089, 4.375, 25.528], [8.271, 11.637, 29.637], [8.195, 1.288, 31.669], [2.069, 2.786, 31.693], [2.017, 4.454, 29.622], [8.268, 5.733, 25.586], [8.204, 7.216, 27.692], [2.054, 8.739, 27.583], [2.009, 10.317, 25.467], [8.248, 5.736, 29.674], [8.278, 7.25, 31.657], [2.064, 8.722, 31.586], [2.093, 10.389, 29.651], [4.206, -0.125, 25.604], [4.271, 1.335, 27.706], [6.271, 2.77, 27.589], [6.245, 4.148, 25.532], [4.242, -0.114, 29.691], [4.304, 1.314, 31.703], [6.274, 2.84, 31.656], [6.307, 4.212, 29.588], [4.226, 5.749, 25.559], [4.282, 7.289, 27.599], [6.269, 8.741, 27.63], [6.296, 10.149, 25.605], [4.23, 5.733, 29.621], [4.204, 7.307, 31.644], [6.258, 8.861, 31.779], [6.251, 10.213, 29.599]]}, "run_times": ["r²SCAN+rVV10 relaxation of a strained layer in VASP, 2 runs (32 atoms): 2,323 to 2,645 s each on 16 vCPUs (AMD EPYC).", "r²SCAN and HSE06 levels of a strained layer in VASP, 2 runs (32 atoms): 1,344 to 3,570 s each on 16 vCPUs (AMD EPYC).", "r²SCAN levels of a strained layer, without and with spin–orbit coupling, in VASP, 2 runs (32 atoms): 625 to 665 s each on 16 vCPUs (AMD EPYC).", "r²SCAN relaxation of the superlattice in VASP (128 atoms): 3,978 s on 60 vCPUs (AMD EPYC)."]}